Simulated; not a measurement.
{"formula": "MgTi3V5O16", "space_group": "P1", "property": "surface energy and work function", "of": {"face": "(1 0 0)", "terminations": ["half a plane of O, with O at 0.28 Å beneath it as cut", "half a plane of O, with O at 0.24 Å and TiVO at 0.87 Å beneath it as cut"]}, "method": {"name": "r²SCAN on a slab", "program": "dft", "known_error": "In our r²SCAN tests on four faces of Fe and Ni, work functions were 0.25 to 1.0 eV too low, and Fe's mean surface energy matched measurement; other magnets' are untested."}, "notes": ["The slab was started in the crystal's magnetic order, and no other was tried at the face.", "The surface stress is rough: in our test on one face of a metal, it went from 0.8 to 1.9 N/m with the mesh and the thickness.", "The moments are sizes, for each element's outermost atoms, however deep those lie. Each is within a sphere whose radius is about 0.4 of its atom's shortest bond, so a change in that bond at the face changes the value by that alone.", "The cut leaves half of one plane on each side, and a face that ends in a whole plane can have very different values.", "The cut breaks 5.7 Ti–O (1.94 to 2.27 Å), 5.7 V–O (1.92 to 1.97 Å) and 1.9 Mg–O (1.95 Å) bonds per nm², for the two new faces together.", "The slab's two sides differ, so its energy and stress are their means, and any pair of numbers is in the order of the terminations.", "In r²SCAN+U (U = 1.4 eV on Ti and 1 eV on V) the crystal has a gap of 0.44 eV. Here it's relaxed and cut without the U, which our slabs keep only for closed shells, or for magnets with a clear gap. The slab's d or f electrons may still have settled in other orbitals than the crystal's, which isn't checked directly.", "The slab's atoms weren't shaken in DFT, so any distortion that orders the orbitals at the face may have been missed. In our tests with a U on six faces whose ions have a choice of orbitals, shaking lowered two surface energies, by 12 and 23%.", "The slab is bare and stoichiometric. A learned potential (PET-OMat) chose its cut and starting positions, from which r²SCAN relaxed it, with its middle held. A reconstruction may have been missed, and no other thickness was tried.", "The remaining notes are on the crystal's structure and ground state.", "Without a U, r²SCAN can turn an insulating oxide or halide with moments into a metal.", "r²SCAN can give a metal moments that are too large, or that the real one lacks, and can choose the wrong order."], "caution": "The crystal's structure or ground state is in some doubt; see the notes after the results.", "structure": {"cell": {"a": 5.853, "b": 5.844, "c": 9.04, "alpha": 89.39, "beta": 88.79, "gamma": 60.78}, "sites": [["Mg", "1a", -0.0009, -0.0037, -0.0072], ["Ti", "1a", 0.5046, -0.0052, 0.8119], ["Ti", "1a", 0.8631, 0.7948, 0.3381], ["Ti", "1a", 1.0037, 0.5052, 0.8124], ["V", "1a", 0.0191, 1.0102, 0.5906], ["V", "1a", 0.3348, 0.3258, 0.1046], ["V", "1a", 0.3474, 0.8248, 0.3138], ["V", "1a", 0.5061, 0.4955, 0.8126], ["V", "1a", 0.8166, 0.3218, 0.325], ["O", "1a", 0, 0.9842, 0.209], ["O", "1a", 0.0096, 0.4721, 0.2189], ["O", "1a", 0.148, 0.1304, 0.4505], ["O", "1a", 0.1513, 0.7008, 0.4489], ["O", "1a", 0.1928, 0.1822, 0.9512], ["O", "1a", 0.187, 0.6217, 0.9498], ["O", "1a", 0.3245, 0.8382, 0.7154], ["O", "1a", 0.3391, 0.3233, 0.7085], ["O", "1a", 0.4983, 0.4816, 0.2153], ["O", "1a", 0.4805, 0.9973, 0.2146], ["O", "1a", 0.6258, 0.1856, 0.9502], ["O", "1a", 0.6645, 0.654, 0.4262], ["O", "1a", 0.6735, 0.6661, 0.9209], ["O", "1a", 0.7199, 0.135, 0.4492], ["O", "1a", 0.8552, 0.3117, 0.7166], ["O", "1a", 0.8473, 0.8375, 0.7116]], "relaxed_in": "r²SCAN", "starting_structure": "a calculated one from the Alexandria database", "slab": {"atoms": 75, "thickness_A": 15.3, "surface_cell": {"a": 5.84, "b": 9.04, "gamma": 89.4}}}, "values": {"mean_surface_energy_J_per_m2": 0.95, "work_function_eV": [4.49, 5.12], "mean_tensile_surface_stress_averaged_over_directions_N_per_m": 0.6, "outer_atoms_move_out_from_slab_middle_A": [{"O": 0.03}, {"O": 0.16}], "moment_within_spheres_of_topmost_atoms_μB": [{"V": 0.77}, {"V": 1.21}], "their_moment_within_spheres_in_the_crystal_μB": [{"V": 0.94}, {"V": 1.31}]}, "ground_state": {"method": "r²SCAN", "program": "dft", "energy_above_hull_meV_per_atom": 79, "magnetic_order": "ferromagnetic", "kind_of_order_is_decided_in_this_method": false}, "notes_on_the_results": {"notes": ["The remaining notes are on the crystal's structure and ground state.", "The magnetic order is undecided, since the lowest states are too close to rank with confidence."]}, "run_times": {"this_property": ["The learned potential PET-OMat, first guess at the structure, which DFT may not use (25 atoms): 12 s on 4 vCPUs (AMD EPYC).", "The learned potential PET-OMat, screening and relaxations of candidate slabs, 4 runs: from 2.2 min (at most 96 atoms, 1 face) to 9.9 min (at most 96 atoms, 12 faces) on 16 vCPUs (AMD EPYC), summing to 21 min.", "r²SCAN relaxation in a fixed cell, 3 runs (spin-polarised, cell with vacuum): from 12 min (50 atoms, 49 k-points, 10 steps) to 17 min (75 atoms, 28 k-points, 12 steps) on 16 vCPUs (Intel Xeon), summing to 42 min.", "r²SCAN single point, 6 runs (spin-polarised): from 5.4 min (25 atoms, 780 k-points) to 14 min (75 atoms, 60 k-points, cell with vacuum) on 16 vCPUs, summing to 55 min.", "Together these used 31 vCPU-hours.", "These runs were for 3 cuts of its faces together."]}}